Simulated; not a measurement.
{"formula": "Rb2NaBO3", "space_group": "C2", "property": "spin–orbit splittings at the band edges", "method": {"name": "r²SCAN with spin–orbit coupling", "program": "dft", "known_error": "In our tests on 11 semiconductors with no atom heavier than tellurium, r²SCAN's split-off energies were typically 5% under the measured ones (in Carrier and Wei, arXiv:cond-mat/0403409), while its gaps are usually too narrow, and its spin splittings have had only one test against measurement (Sakano et al., arXiv:1205.3005)."}, "notes": ["The bands, and so the gap, were made self-consistent with spin–orbit coupling, with no atom moved.", "Coordinates of k are in the reciprocal axes of the conventional cell.", "The remaining notes are on the crystal's structure and ground state.", "The gap in r²SCAN is typically 20 to 30% too narrow, by our tests."], "caution": "The crystal's structure or ground state is in some doubt; see the notes after the results.", "values": {"r²SCAN_gap_without_the_coupling_eV": 3.41, "r²SCAN_gap_with_the_coupling_eV": 3.41, "valence_top_at": "near k = (1, 0.11, 0)", "conduction_bottom_at": "Γ", "valence_spin_splitting_meV": 0, "valence_spin_splitting_coefficient_α_eV_Å": "under 0.05", "conduction_spin_splitting_meV": 0, "conduction_spin_splitting_coefficient_α_eV_Å": "under 0.05"}, "structure": {"cell": {"a": 9.592, "b": 6.684, "c": 7.551, "beta": 101.26}, "sites": [["Rb", "2a", 0, 0, 0], ["Rb", "2b", 0, 0.3173, 0.5], ["Rb", "4c", 0.1733, 0.8001, 0.6517], ["Na", "4c", 0.1366, 0.4787, 0.9296], ["B", "4c", 0.1893, 0.7254, 0.2311], ["O", "4c", 0.0748, 0.5991, 0.2378], ["O", "4c", 0.2044, 0.9115, 0.3136], ["O", "4c", 0.2094, 0.166, 0.868]], "relaxed_in": "r²SCAN", "starting_structure": "a calculated one from the Open Quantum Materials Database"}, "ground_state": {"method": "r²SCAN", "program": "dft", "energy_above_hull_meV_per_atom": 20, "magnetic_order": "none"}, "notes_on_the_results": {"notes": ["Without the coupling, neither edge is a threefold level that lies clear of the other bands, so no split-off energy is given.", "Spins at the valence edge: the band's two branches lie within 1 meV of each other. Near the zone-boundary point k = (1, 0, 0) they have no splitting that is linear in k, or one with a coefficient under 0.05 eV Å.", "Spins at the conduction edge: the band's two branches lie within 1 meV of each other. Near Γ they have no splitting that is linear in k, or one with a coefficient under 0.05 eV Å. The fit gives about 0.005, which is too small to be resolved here.", "The remaining notes are on the crystal's structure and ground state.", "The crystal's relaxation moved far from the starting structure."]}, "run_times": {"this_property": ["r²SCAN+SOC single point with band energies (14 atoms, 45 k-points, with a search for the band edges over many further k-points): 19 s on 16 vCPUs (AMD EPYC)."]}}